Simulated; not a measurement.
{"formula": "Ba3Cu2O4F2", "space_group": "I4/mmm", "property": "a calculation that gave no result", "of": {"calculation": "magnetocrystalline anisotropy", "settings": {"functional": "r2SCAN", "self-consistent": false}}, "method": {"name": "magnetocrystalline anisotropy, for the crystal as relaxed in r²SCAN+U (U = 3 eV on Cu)", "program": "dft"}, "notes": ["The remaining notes are on the crystal's structure and ground state.", "In our tests on ten oxides and oxychlorides of divalent Cu, the gap in r²SCAN with a U missed measured ones by 0.4 eV on average, and was from 1.0 too narrow to 0.4 too wide.", "r²SCAN+U can choose the wrong magnetic order, or give one to a crystal that really has none."], "structure": {"cell": {"a": 3.957, "c": 22.039}, "sites": [["Ba", "2a", 0, 0, 0], ["Ba", "4e", 0, 0, 0.1704], ["Cu", "4e", 0, 0, 0.4129], ["O", "8g", 0, 0.5, 0.0873], ["F", "4e", 0, 0, 0.2948]], "relaxed_in": "r²SCAN+U (U = 3 eV on Cu)", "starting_structure": "a calculated one from the Alexandria database"}, "ground_state": {"method": "r²SCAN+U", "program": "dft", "energy_above_hull_meV_per_atom": 20, "magnetic_order": "antiferromagnetic"}, "notes_on_the_results": {"notes": ["The anisotropy is not settled, since the spins' response to spin–orbit coupling could not be solved in second variation. Self-consistent runs, which don't need that response, weren't made."]}, "run_times": {"this_calculation": ["r²SCAN single point with force-theorem magnetic anisotropy, stopped by an error (22 atoms, 60 k-points, spin-polarised): 52 s on 16 vCPUs (Intel Xeon).", "r²SCAN single point (22 atoms, 60 k-points, spin-polarised): 33 s on 16 vCPUs (AMD EPYC).", "pymatgen, Ewald sums of magnetic dipoles: 1 s on 4 vCPUs (Intel Xeon).", "Together these used 23 vCPU-minutes."]}}